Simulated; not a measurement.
{"step": "W(cyclo[CCHCHCHCHCH])* → W* + cyclo[CCHCHCHCHCH]*", "covered_by": "Si*, 18 in the cell, or 14.5 a nm²", "face": "tetragonal WSi₂(112)", "about": "Part of a network of reactions for the thermal atomic layer deposition of WSi2 on itself. The slab was cut from the crystal at rev-vdW-DF2's lattice (a = 3.226, c = 7.858 Å), and is 8.4 Å thick, with its lowest 57% of atoms held and Si outermost. In rev-vdW-DF2 it had the lowest surface energy of 19 endings of 9 low-index faces that aren't polar, each in its smallest cell, at chemical potentials midway between those of the film's equilibria with its two neighbouring solids. In rev-vdW-DF2's tests of this slab with Cl, CO and an adatom, a finer k-mesh than the energies' moved an energy of adsorption by up to 0.005 eV (0.3%), a wider cell (where the site was the same) by 0.04 eV (2.4%), and more held layers by 0.09 eV (5.5%), where the percentages are of those energies' mean size. Its outer atoms shift off their symmetric places, in patterns that lie within 0.02 eV a cell of one another. The film is taken to be this form of the crystal, though it may grow in another, or be amorphous.", "method": "Plane-wave PAW DFT in our DFT code. rev-vdW-DF2 made the structures and vibrations, from starts that learned potentials proposed, and r²SCAN+rVV10, optB88-vdW and RPBE are single points on those structures. optB88-vdW is close kin to rev-vdW-DF2, so their agreement shows little. RPBE has no dispersion, so it binds large fragments too weakly, to the slab and to each other. A star marks what is adsorbed. Energies are electronic, with no zero-point energy unless they say so. PET-MAD ran with D3 dispersion. The slab is W24Si60, with its lowest 48 atoms held, in a cell of 1.24 nm² by 30 Å, with a dipole correction. Its k-mesh is 2×2 shifted for structures and 3×3 for energies, which are extrapolated from a Gaussian smearing of 0.2 eV. Each energy had a search for lower electronic states. rev-vdW-DF2's also tested for a magnet, and the other methods have spin only where it found one. In a bond or a structure the slab's atoms are marked (s) and the layer's (l), and z is from the slab's highest atom under the layer alone. Atoms count as bonded within 1.22 times the sum of their covalent radii plus 0.1 Å, and hollows of different stacking aren't told apart. Wavenumbers are with the slab held still, so by the reduced mass the stretch of a bond to one of its atoms is too low, by up to about half where that atom is much the lighter. The layer is held still too, so the stretch of a heavy atom's bond to one of its light atoms can be several times too low. The layer serves as the surface. Its atoms stay near their places in the lowest arrangement found in which all touch the slab, and none of the slab's moves by over about 1.8 Å. Each energy is taken against that layer alone. Whatever the equation names is added to the whole layer. Whether such a layer would form, or last at a process's temperature, isn't tested here. Each reactant and product is at its lowest found, in a cell of its own with the whole layer.", "the_layer_alone_in_rev-vdW-DF2": {"copies_by_their_bonds": {"Si to 1 Si": 7, "Si to 2 Si and 1 W": 6, "Si to 2 Si": 2, "Si to 1 Si and 1 W": 1, "Si to 3 Si and 1 W": 1, "Si to 3 Si": 1}, "contacts_of_bonding_length_between_copies": {"Si–Si": 27}, "it_rebuilds_the_face": "It moves atoms of the slab by up to about 1.4 Å."}, "search": "The learned potential PET-MAD began 32 scans, and refined the lowest. DFT tried 4 of its lowest paths, and a lower one may exist. Moves between sites are taken to be faster than the step.", "known_errors": ["Against 15 barriers of small molecules on Ru, Rh, Ir and NiAl, derived from measurements (three are those of functionals that match molecular beams, one of them RPBE), the mean absolute error was 0.41 eV (46% of the mean size) in rev-vdW-DF2, 0.50 (55%) in r²SCAN+rVV10, 0.35 (39%) in optB88-vdW and 0.16 (18%) in RPBE. On average rev-vdW-DF2 put the 7 from the gas 0.56 eV (77%) too low, the 5 splittings on the surface 0.29 eV (31%) too low and the 3 recombinations 0.28 eV (22%) too high. In rev-vdW-DF2, 29 differences between them of over 0.2 eV (0.87 on average) were 58% off, and 86% had the right sign. So rev-vdW-DF2 missed our pass mark (0.2 eV and 25%, with differences under 50% off and 85% right in sign). RPBE met it. Trends between faces are barely tested. No measured case had a halogen, a precursor or a large ligand, or was on Mo or a silicide.", "In all 26 whole reactions that were checked against tabulated enthalpies (of metal halides, carbonyls and RuO₄), all four methods put the way from the gaseous precursor to the film too far uphill, by a mean 1.6 to 1.9 eV a molecule (47% to 57% of the mean size). Their spread doesn't show this error, and how it's shared among the steps is unknown.", "That check is of clean faces. Among spectators only two values were checked, water's binding among O on Ru and CO's barrier to burning among O on Rh (with 0.44 of a layer, against the measured 0.5), and the mean absolute error was 0.18 eV (20% of the mean size) in rev-vdW-DF2, 0.33 (37%) in r²SCAN+rVV10, 0.18 (21%) in optB88-vdW and 0.27 (30%) in RPBE. These are too few for a pass.", "A lower arrangement may exist. A fragment that is no step's reactant has seldom had such a start.", "It found one for 1 of the 2 that had none.", "In 14 random cases with no spin in the narrower cells, VASP's r²SCAN+rVV10 gave the saddles' heights over their two ends within 0.008 eV of this program's on average (1.0% of their mean size), and 0.04 eV at worst."], "outcome": "The top is a saddle that was converged on DFT's forces, with a negative curvature along its mode. DFT relaxations from its two sides gave the structures before and after it. Those could stop at 0.05 eV/Å, so either may be a shelf and no true minimum.", "top_above_the_reactants_eV": {"covered": {"rev-vdW-DF2": 0.97, "r²SCAN+rVV10": 0.73, "optB88-vdW": 0.81, "RPBE": 0.49, "range": "0.48 eV, 64% of their mean size (0.24 eV without RPBE)"}}, "reaction_energy_eV": {"clean": {"rev-vdW-DF2": 1.76, "r²SCAN+rVV10": 1.94, "optB88-vdW": 1.51, "RPBE": 1.16}}, "rates": {"about": "By transition-state theory, at kT/h over the highest in free energy of the top and the two sides, with no tunnelling, diffusion or count of equivalent paths. Where two fragments meet, a constant is per site, and is to be multiplied by both coverages. The adsorbate's atoms vibrate harmonically on a rigid slab, with imaginary modes and those under 50 cm⁻¹ raised to that, which understates the entropy of what is loosely bound. They leave out the layer's own vibrations and the entropy of its arrangements.", "°C": [200, 300, 400], "forward": {"rev-vdW-DF2_zero_point_change_to_the_top_eV": -0.02, "rev-vdW-DF2_prefactor_over_the_top_at_300_°C_per_s": "5.6e+13", "log10_rate_constant_per_s": {"rev-vdW-DF2": [3.6, 5.4, 6.7], "r²SCAN+rVV10": [6.0, 7.4, 8.4], "optB88-vdW": [5.3, 6.8, 7.9], "RPBE": [8.7, 9.6, 10.3], "range": [5.1, 4.2, 3.6], "range_without_RPBE": [2.4, 2.0, 1.7]}}}, "in_rev-vdW-DF2": {"apart": {"W(cyclo[CCHCHCHCHCH])*": "W to 5 Si; C to 1 Si", "W*": "W to 9 Si", "cyclo[CCHCHCHCHCH]*": "C to 1 Si"}, "along_the_path": {"before": {"eV_against_the_top_on_the_structures_mesh": -0.47, "parting_W1–C11_Å": 2.54, "bonded": "W to 7 Si and 1 W; C to 1 Si"}, "top": {"eV_against_the_top_on_the_structures_mesh": 0.0, "parting_W1–C11_Å": 3.28, "bonded": "W to 7 Si and 1 W; C to 1 Si"}, "after": {"eV_against_the_top_on_the_structures_mesh": -0.33, "parting_W1–C11_Å": 4.36, "bonded": "W to 7 Si and 1 W; C to 1 Si"}}, "at_the_top": {"bonds_to_the_slab_Å": {"W1–Si(l)": [2.43, 2.58, 2.62, 2.63, 2.65], "W1–Si(s)": [2.5, 2.57], "W1–W(s)": [3.07], "C2–Si(l)": [1.87]}, "own_bonds_Å": {"C2–C3": 1.41, "C3–C5": 1.39, "C5–C7": 1.4, "C7–C9": 1.4, "C2–C11": 1.41, "C9–C11": 1.39}, "bader_charge_e": -0.43, "bader_charges_e": {"W1": 0.25, "C2": -0.69, "C3": -0.02, "C5": -0.01, "C7": -0.01, "C9": -0.01, "C11": -0.05}, "work_function_eV": {"the_layer_alone": 4.77, "with_it": 4.17}, "wavenumbers_cm-1": "2i 34 64 129 137 151 162 201 214 385 435 609 655 690 716 823 885 947 973 983 1017 1057 1069 1152 1169 1282 1326 1414 1454 1549 1564 2994 3055 3077 3086 3099", "structure_Å": "W1 0.00 0.00 1.37; C2 -0.46 -2.15 3.88; C3 0.16 -3.29 4.41; H4 0.00 -4.27 3.94; C5 1.01 -3.20 5.51; H6 1.50 -4.09 5.90; C7 1.25 -1.95 6.11; H8 1.92 -1.88 6.97; C9 0.62 -0.81 5.62; H10 0.80 0.16 6.08; C11 -0.23 -0.90 4.52; H12 -0.75 0.00 4.16; W(s) 0.89 -0.32 -1.55; Si(s) -0.40 1.62 -0.48; Si(s) -0.66 -1.86 -0.26; Si(l) 1.76 -1.60 0.87; Si(l) 2.45 0.65 2.05; Si(l) 0.49 2.57 1.61; Si(l) -1.36 -2.11 2.24; Si(l) -2.57 -0.17 1.51"}}, "notes": ["The clean face's top is no saddle."], "doubts": ["Some of these results are doubtful; see the notes after them."], "notes_on_the_results": {"doubts": ["W(cyclo[CCHCHCHCHCH])* moves distant atoms of the slab or the layer by up to 0.63 Å, so its energy may include a change of the face itself.", "In rev-vdW-DF2 1 of 5 starts of W* didn't stay as they were. The lowest of those moved an atom of the surface by 1.7 Å, 0.86 eV above the given state.", "cyclo[CCHCHCHCHCH]* moves an atom of the slab or the layer by 1.18 Å, so it doesn't simply lie on the face as that was cut."]}, "run_times": ["a search for a fragment's layers with the learned potential PET-MAD (113 atoms): 3,032 s on 16 vCPUs (AMD EPYC).", "anneals by molecular dynamics, and relaxations with a learned potential, and not DFT (102 atoms): 103 s on one shared H100.", "relaxations with a learned potential, and not DFT (102 atoms): 2 s on one shared H100.", "rev-vdW-DF2 relaxation of a slab in our DFT code, 5 runs (102 atoms): 54 to 147 s each on 16 vCPUs (AMD EPYC, Intel Xeon).", "rev-vdW-DF2 single point on a slab in our DFT code, with a search for lower electronic states, 4 runs (102 to 114 atoms): 35 to 443 s each on 16 vCPUs (AMD EPYC, Intel Xeon).", "a search for a fragment's poses with the learned potential PET-MAD (114 atoms): 1,382 s on 16 vCPUs (AMD EPYC).", "a search for a step's saddles with the learned potential PET-MAD (114 atoms): 1,658 s on 16 vCPUs (AMD EPYC).", "rev-vdW-DF2 search for a saddle and its ends in our DFT code, with the learned potential PET-MAD choosing the steps (114 atoms): 4,358 s on 16 vCPUs (Intel Xeon).", "r²SCAN+rVV10 single point on a slab in our DFT code, with a search for lower electronic states, 2 runs (102 to 114 atoms): 143 to 497 s each on 16 vCPUs (AMD EPYC, Intel Xeon).", "optB88-vdW single point on a slab in our DFT code, with a search for lower electronic states, 2 runs (102 to 114 atoms): 68 to 178 s each on 16 vCPUs (AMD EPYC, Intel Xeon).", "RPBE single point on a slab in our DFT code, with a search for lower electronic states, 2 runs (102 to 114 atoms): 34 to 85 s each on 16 vCPUs (AMD EPYC, Intel Xeon).", "rev-vdW-DF2 force constants of an adsorbate by finite differences in our DFT code, 2 runs (114 atoms): 611 to 1,647 s each on 16 vCPUs (AMD EPYC, Intel Xeon)."]}